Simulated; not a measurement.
{"formula": "TiNi", "space_group": "Cmcm", "property": "dilute substitutional solute", "of": {"solute": "Al"}, "method": {"name": "r²SCAN supercell, relaxed in a fixed cell and corrected for its strain", "program": "dft", "known_error": "In pure non-magnetic metals, plain r²SCAN missed 22 measured heats of solution by 0.13 eV on average and up to 0.5, 32 changes of volume by 0.6 Å³ and up to 3.8, with transition metals' the worst, and 18 bindings with a vacancy by 0.07 eV and up to 0.2, and all three heats at saturation were 0.3 to 0.7 eV too high; no compound was checked."}, "notes": ["One atom of Al took the place of one of Ti or Ni in a supercell of 48 atoms that repeats every 9.3 Å, and the atoms were relaxed in the fixed cell. Each of two unlike sites was calculated."], "structure": {"cell": {"a": 2.903, "b": 9.371, "c": 3.976}, "sites": [["Ti", "4c", 0, 0.1422, 0.25], ["Ni", "4c", 0, 0.4147, 0.25]], "relaxed_in": "r²SCAN", "starting_structure": "a measured one from the Crystallography Open Database"}, "values": {"replaces": "Ti", "heat_of_solution_from_its_element_eV": -0.51, "chemical_potential_of_the_replaced_atom_for_that_heat_from_its_element_eV": -0.27, "heat_of_solution_at_saturation_eV": 0.7, "change_of_volume_Å3_per_solute_atom": -2.1}, "ground_state": {"method": "r²SCAN", "program": "dft", "energy_above_hull_meV_per_atom": 0, "magnetic_order": "none"}, "notes_on_the_results": {"notes": ["Its heat of solution on Ti is −0.51 eV, counted from fcc Al (space group Fm-3m), so dissolving it gives off heat. That is for the growth of the host that favours the solute most, with a chemical potential, counted from the element at 0 K, of −0.27 eV for Ti, in equilibrium with solid TiNi₃ from the Materials Project. The heat would be −0.10 eV on Ni, in the growth that favours each. So those differences needn't be site preferences. The Al prefers the site of Ti to that of Ni by 0.64 eV where the host is grown poorest in Ti, and the site of Ti to that of Ni by 0.18 eV where it is poorest in Ni. At saturation the heat on Ti is 0.70 eV, with chemical potentials, counted from the elements at 0 K, of −1.21 eV for Al and −0.27 eV for Ti, in equilibrium with solid Ni₂TiAl from the Materials Project. The higher the heat at saturation, the less dissolves.", "With the Al on Ti, relaxing moves the nearest atoms: 7 Ni by 0.01 Å outwards on average; 2 Ti by 0.03 Å inwards. The Al stays on the site, and as nearest neighbours has 7 Ni at 2.54 to 2.58 Å and 2 Ti at 2.87 Å. By the cell's stress and the host's bulk modulus, each atom of Al would shrink the crystal by 2.1 Å³, or 15% of a mean atom's volume. This state has no moments, and no run started with one on the solute.", "On Ni the Al would change the volume by +6.2 Å³, and has 4 Ni at 2.49 to 2.84 Å and 7 Ti at 2.66 Å.", "No site between the atoms was calculated. Each cell was relaxed again after the Al had been pushed 0.3 Å off its place, so that no symmetry could hold it. That gained no more than 0.02 eV. A lower form may still have been missed. Zero-point motion and the entropy of vibrations are left out.", "The remaining notes are on the crystal's structure and ground state.", "The crystal's relaxation began in space group P2_1/m with 4 atoms in the primitive cell, and ended within 0.03 Å of the higher symmetry of space group Cmcm."]}, "run_times": {"this_property": ["Choice of a supercell: 3 s on 16 vCPUs (AMD EPYC).", "r²SCAN single point, 3 runs (4 atoms, 2,592 k-points): 35 to 42 s each on 4 vCPUs (AMD EPYC), summing to 1.9 min.", "r²SCAN single point, 4 runs (48 atoms): from 99 s (3×3×3 k-mesh, spin-polarised) to 4.8 min (216 k-points) on 16 vCPUs (AMD EPYC), summing to 12 min.", "r²SCAN relaxation in a fixed cell, 6 runs (48 atoms, 3×3×3 k-mesh): from 47 s (4 steps) to 91 s (5 steps) on 16 vCPUs, summing to 6.5 min.", "Together these used 5.1 vCPU-hours.", "Its runs, timed or not, include those on the perfect crystal, but not any shared ones behind its elements' energies and its competing phases."]}}